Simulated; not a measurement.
{"material": "amorphous SiO₂/largely crystalline HfO₂ with an oxide layer of 50% P and 50% V, at 10.9×10¹⁴ cations/cm²", "family": "thinner and thicker dipole layers between amorphous silica and largely crystalline hafnia", "design": {"dopant": "P", "codopant": "V", "share": 50, "cations": 12}, "added_cations_1e14_per_cm2": {"P": 5.44, "V": 5.44}, "method": "Learned potentials made this structure. NEP89 quenched the two films, and PET-MAD relaxed them, and then, with every mass set to 25 u, melted the middle of the stack at 5000 K, held it at 3200 K for 4.5 ps, cooled it to 1400 K in 9 ps and then to 100 K, and relaxed it. r²SCAN at 500 eV (PAW, Γ point, dipole correction) then relaxed it for up to 12 steps, towards 0.12 eV/Å. Atoms tagged 0 stayed where the potentials put them, and those tagged 2 moved as one body. The undoped stacks' and crystalline oxides' values were calculated beforehand in the DFT code, with the same PAW files. A threshold shift is the vacuum step of a blank, which is the same stack with a layer of HfO₂, less this stack's. In trials with P alone, at eight cations a cell, no chain of bonds joined the silica to the hafnia in 3 of 16 cells. The shift of such a cell is that of two separate faces with the oxide between them, and not of a bonded gate stack. The blank's layer has as many cations as this one. What HSE06 adds to the blank is taken from a blank with eight. No cell was tested for whether bonds still join the silica to the hafnia.", "check_against_measurements": "At this dose the method failed its check. With La, Al and Y, mean shifts from the blank were 0.37 V off, where predicting no shift gives 0.29, though the three came out in the measured order. From the stack with no layer, which wasn't the check's zero, they were 0.20 V off. The measured values were interpolated or scaled from other doses, and the other elements and quantities are unchecked at this one. No measured shift was compared for P. No measured shift was compared for V.", "limits": "There is no silicon channel, gate metal or fixed charge, and the layer was put at the interface by hand. The potentials have no explicit long-range electrostatics. PET-MAD's energies favour large dipoles more than r²SCAN's do, so it probably exaggerates differences between layers. The slab's free faces can set its gap. The melt's height is fixed by an assumed volume for each oxide, which the added thickness mostly repeats.", "note": "This is one small glass. Its step scatters from glass to glass by 0.6 to 1.2 V, depending on the layer, so only the mean of many is a prediction. A state's shares are as the DFT code divides it among the atoms, and another division would give other shares.", "zero_of_the_shifts": "The blank only adds HfO₂ to HfO₂, which should shift nothing, yet its vacuum step lies 0.41 ± 0.05 V from that of the stack with no layer, for an unknown cause. So the zero of these shifts is unsure by about that much, and those from the blank were mostly more negative than the measured ones.", "r2SCAN": {"vacuum_step_hafnia_less_silica_eV": -1.44, "slab_gap_eV": 0.468, "highest_filled_state_shares": {"O": 0.95, "Si": 0.05, "Hf": 0.0, "V": 0.0, "P": 0.0}, "lowest_empty_state_shares": {"O": 0.29, "Si": 0.0, "Hf": 0.0, "V": 0.69, "P": 0.02}, "threshold_shift_V": -0.476, "largest_force_left_eV_per_angstrom": 0.082, "dopants": {"P": {"effective_coordination_number": 3.92, "oxygen_bond_angstrom": 1.537, "share_of_its_oxygens_on_Si": 0.12, "share_of_its_oxygens_on_Hf": 0.38}, "V": {"effective_coordination_number": 3.76, "oxygen_bond_angstrom": 1.714, "share_of_its_oxygens_on_Si": 0.08, "share_of_its_oxygens_on_Hf": 0.48}}, "Si_O_Si_bridges": 46, "oxygens_on_one_Si": 5, "O_O_bonds": 0}, "structure_from_the_learned_potentials": {"cell_angstrom": [10.5, 10.5, 32.0], "elements": "O Si Si Si O O O Si O O O Si Si O Si O Si Si Si O Si O O Si O O O Si Si O O O O O Si O O Si O O Si O O O O Si O O Si O O O O Si O Si O O O Si Si O O Si O O O O O O O O O O O O O O O Hf O O O Hf O O O Hf O O Hf O Hf O O O O Hf O O O Hf O O Hf O O Hf Hf Hf O O O Hf O Hf O O O O O Hf Hf Hf Hf O O O Hf Hf O O Hf O O O Hf Hf Hf O Hf O O O O O V V O P O V O P O O P O O O O O V O O O O O O P O O O V O P O O V O O O O O P O", "tags": "001111000001101110010001101001100011101001111100110101001111100011011110122121111112121212212111211222211221211221212212121221111222122211212221111111111111111111111111111111111111111111", "positions_angstrom": [[3.377, 3.662, 5.859], [4.443, 4.417, 6.843], [7.465, 7.035, 8.642], [4.905, 3.692, 12.521], [7.274, 6.856, 12.638], [0.168, 6.755, 14.077], [4.053, 10.207, 8.308], [3.452, 9.07, 7.305], [10.32, 10.194, 5.673], [0.429, 7.787, 6.956], [9.6, 4.135, 7.17], [1.69, 10.221, 12.647], [5.413, 0.456, 9.079], [0.727, 4.237, 5.215], [5.808, 6.571, 13.176], [4.269, 1.634, 9.522], [0.531, 8.017, 11.145], [1.226, 7.245, 8.304], [0.24, 4.218, 8.289], [1.49, 4.559, 19.753], [5.361, 7.169, 6.787], [0.87, 9.965, 8.127], [9.397, 2.346, 5.182], [7.574, 9.904, 8.848], [0.704, 1.312, 9.977], [4.699, 8.564, 6.401], [8.33, 2.743, 11.5], [9.644, 3.925, 5.584], [10.428, 0.563, 8.803], [5.87, 9.675, 14.374], [8.993, 0.043, 9.398], [4.219, 6.012, 6.72], [7.773, 5.666, 7.815], [6.551, 6.678, 5.795], [1.444, 2.189, 11.083], [4.71, 3.986, 10.954], [10.036, 3.845, 9.688], [0.819, 9.331, 6.627], [3.458, 3.373, 13.336], [2.749, 7.837, 8.142], [1.814, 3.294, 6.062], [8.164, 8.459, 8.288], [2.177, 1.162, 12.148], [10.15, 0.396, 16.182], [9.173, 5.124, 11.859], [3.057, 7.619, 12.666], [6.019, 4.172, 6.45], [0.948, 5.666, 8.4], [7.016, 1.823, 11.543], [6.509, 1.565, 10.101], [9.992, 1.498, 7.549], [6.278, 9.66, 9.871], [1.41, 1.772, 5.652], [3.936, 3.169, 9.736], [2.364, 9.515, 6.177], [7.235, 5.285, 6.305], [0.763, 9.565, 11.538], [2.425, 3.221, 10.363], [0.445, 7.818, 9.586], [9.575, 3.701, 11.235], [8.468, 6.548, 11.594], [4.112, 3.984, 8.368], [5.928, 7.349, 8.315], [10.37, 1.303, 5.968], [7.79, 6.602, 10.154], [0.379, 3.045, 11.978], [1.483, 3.366, 7.66], [6.653, 0.388, 7.886], [2.891, 9.198, 13.049], [9.61, 7.659, 11.782], [5.866, 7.164, 14.724], [8.346, 4.826, 5.189], [4.901, 6.96, 19.489], [3.41, 5.316, 25.001], [10.408, 0.065, 24.998], [8.816, 1.242, 23.216], [6.908, 7.843, 24.81], [3.676, 1.272, 20.841], [7.384, 1.305, 20.755], [3.228, 7.67, 22.686], [6.806, 5.951, 21.41], [1.682, 1.449, 23.136], [1.497, 1.843, 15.125], [10.409, 3.842, 26.386], [3.091, 6.107, 21.211], [8.658, 2.548, 26.758], [5.107, 6.885, 23.202], [1.659, 1.179, 25.28], [0.084, 6.22, 21.2], [5.158, 7.801, 26.766], [3.41, 3.841, 26.383], [4.264, 8.548, 15.883], [5.161, 1.178, 25.28], [0.251, 5.589, 17.879], [1.615, 6.413, 23.173], [10.224, 1.523, 20.748], [3.408, 2.59, 24.797], [8.501, 9.771, 16.866], [5.068, 1.383, 23.177], [1.663, 4.988, 26.817], [3.409, 0.063, 24.994], [8.659, 6.434, 25.298], [1.658, 2.548, 26.751], [4.601, 4.268, 18.685], [0.015, 7.804, 22.661], [8.659, 10.245, 26.814], [10.41, 5.318, 25.005], [6.859, 7.668, 22.587], [10.408, 9.098, 26.393], [8.032, 2.305, 19.234], [8.45, 2.652, 17.031], [5.159, 2.547, 26.752], [10.402, 2.594, 24.799], [8.58, 5.204, 20.913], [5.16, 4.987, 26.816], [10.307, 10.178, 20.062], [10.4, 7.845, 24.811], [8.656, 7.802, 26.772], [1.685, 8.888, 22.493], [6.908, 2.591, 24.798], [4.226, 8.659, 21.252], [8.658, 1.181, 25.283], [6.949, 0.945, 22.565], [5.161, 6.43, 25.294], [6.91, 3.84, 26.386], [8.876, 0.096, 18.624], [1.667, 3.823, 22.271], [9.592, 9.106, 21.498], [4.821, 2.731, 17.62], [3.409, 9.096, 26.389], [6.911, 5.316, 25.002], [1.66, 10.244, 26.811], [10.387, 2.354, 22.579], [5.158, 10.243, 26.812], [1.656, 7.802, 26.764], [8.661, 4.989, 26.818], [5.283, 5.03, 20.381], [3.448, 2.416, 22.602], [6.909, 9.096, 26.392], [8.664, 6.828, 23.069], [1.659, 6.431, 25.294], [6.91, 0.063, 24.998], [3.407, 7.841, 24.809], [4.796, 9.554, 19.11], [6.15, 3.024, 15.978], [6.776, 9.589, 22.685], [2.642, 8.454, 16.584], [9.83, 7.098, 18.254], [7.094, 0.685, 16.141], [5.742, 8.543, 15.421], [2.744, 8.269, 18.111], [3.432, 0.284, 19.523], [0.744, 10.333, 14.0], [7.457, 2.239, 15.981], [5.488, 5.002, 13.27], [9.605, 3.926, 19.348], [1.404, 6.33, 14.709], [1.837, 10.276, 19.649], [9.262, 3.922, 22.192], [3.513, 1.265, 18.133], [1.907, 7.236, 11.614], [5.909, 2.437, 12.627], [7.399, 0.265, 14.129], [8.003, 2.052, 14.52], [7.147, 4.011, 19.953], [7.471, 0.465, 12.434], [9.192, 7.907, 16.866], [6.683, 8.677, 16.577], [4.608, 7.318, 12.362], [0.458, 4.203, 18.613], [8.521, 9.692, 14.578], [2.762, 6.651, 13.969], [3.548, 3.382, 15.974], [1.609, 5.292, 21.396], [1.67, 7.038, 16.092], [5.183, 8.357, 20.052], [1.973, 10.097, 16.172], [1.495, 4.782, 14.934], [2.486, 3.322, 14.783], [0.182, 8.326, 18.983], [4.472, 3.86, 21.725], [0.948, 3.148, 17.721], [8.628, 6.609, 19.27], [6.618, 8.418, 20.504], [0.927, 0.44, 15.412], [6.314, 1.866, 18.42]]}, "structure_after_r2SCAN": {"cell_angstrom": [10.5, 10.5, 32.0], "elements": "O Si Si Si O O O Si O O O Si Si O Si O Si Si Si O Si O O Si O O O Si Si O O O O O Si O O Si O O Si O O O O Si O O Si O O O O Si O Si O O O Si Si O O Si O O O O O O O O O O O O O O O Hf O O O Hf O O O Hf O O Hf O Hf O O O O Hf O O O Hf O O Hf O O Hf Hf Hf O O O Hf O Hf O O O O O Hf Hf Hf Hf O O O Hf Hf O O Hf O O O Hf Hf Hf O Hf O O O O O V V O P O V O P O O P O O O O O V O O O O O O P O O O V O P O O V O O O O O P O", "tags": "001111000001101110010001101001100011101001111100110101001111100011011110122121111112121212212111211222211221211221212212121221111222122211212221111111111111111111111111111111111111111111", "positions_angstrom": [[3.377, 3.662, 5.859], [4.443, 4.417, 6.843], [7.482, 7.051, 8.63], [5.048, 3.725, 12.555], [7.493, 6.874, 12.651], [0.549, 7.066, 14.333], [4.053, 10.207, 8.308], [3.452, 9.07, 7.305], [10.32, 10.194, 5.673], [0.429, 7.787, 6.956], [9.6, 4.135, 7.17], [1.952, 10.296, 12.651], [5.422, 0.428, 9.086], [0.727, 4.237, 5.215], [6.026, 6.612, 13.175], [4.348, 1.651, 9.527], [0.724, 8.054, 11.207], [1.226, 7.245, 8.304], [0.24, 4.218, 8.289], [1.939, 4.596, 20.039], [5.361, 7.169, 6.787], [0.87, 9.965, 8.127], [9.397, 2.346, 5.182], [7.581, 9.912, 8.852], [0.744, 1.281, 9.977], [4.699, 8.564, 6.401], [8.322, 2.901, 11.527], [9.644, 3.925, 5.584], [10.428, 0.563, 8.803], [6.298, 9.702, 14.463], [9.004, 0.036, 9.417], [4.219, 6.012, 6.72], [7.773, 5.666, 7.815], [6.551, 6.678, 5.795], [1.496, 2.192, 11.051], [4.755, 3.957, 10.995], [10.059, 3.804, 9.678], [0.819, 9.331, 6.627], [3.649, 3.464, 13.484], [2.749, 7.837, 8.142], [1.814, 3.294, 6.062], [8.156, 8.483, 8.244], [2.344, 1.242, 12.098], [10.603, 0.482, 16.304], [9.388, 5.197, 11.816], [3.326, 7.718, 12.644], [6.019, 4.172, 6.45], [0.948, 5.666, 8.4], [7.116, 1.85, 11.629], [6.559, 1.485, 10.238], [9.992, 1.498, 7.549], [6.274, 9.623, 9.85], [1.41, 1.772, 5.652], [3.977, 3.178, 9.744], [2.364, 9.515, 6.177], [7.235, 5.285, 6.305], [0.946, 9.594, 11.644], [2.457, 3.244, 10.334], [0.566, 7.828, 9.653], [9.649, 3.728, 11.236], [8.656, 6.607, 11.566], [4.112, 3.984, 8.368], [5.928, 7.349, 8.315], [10.37, 1.303, 5.968], [7.933, 6.686, 10.141], [0.417, 3.004, 11.964], [1.483, 3.366, 7.66], [6.667, 0.432, 7.922], [3.205, 9.311, 12.969], [9.806, 7.689, 11.852], [6.095, 7.198, 14.733], [8.346, 4.826, 5.189], [5.359, 7.088, 19.747], [3.921, 5.428, 25.267], [10.919, 0.177, 25.264], [9.324, 1.362, 23.472], [7.419, 7.955, 25.076], [4.163, 1.379, 21.08], [7.916, 1.447, 20.984], [3.729, 7.773, 22.955], [7.322, 6.055, 21.655], [2.202, 1.563, 23.392], [1.884, 1.967, 15.278], [10.92, 3.954, 26.652], [3.586, 6.201, 21.454], [9.168, 2.66, 27.024], [5.614, 7.0, 23.449], [2.17, 1.291, 25.546], [0.575, 6.33, 21.458], [5.669, 7.913, 27.032], [3.921, 3.953, 26.649], [4.789, 8.659, 16.135], [5.672, 1.29, 25.546], [0.8, 5.726, 18.156], [2.114, 6.499, 23.413], [10.79, 1.597, 21.022], [3.918, 2.702, 25.063], [8.981, 9.871, 17.01], [5.58, 1.475, 23.428], [2.174, 5.1, 27.083], [3.92, 0.175, 25.261], [9.17, 6.546, 25.564], [2.169, 2.66, 27.017], [5.064, 4.387, 18.94], [0.515, 7.922, 22.928], [9.17, 10.357, 27.08], [10.921, 5.43, 25.271], [7.371, 7.777, 22.853], [10.919, 9.21, 26.659], [8.426, 2.436, 19.413], [8.814, 2.692, 17.166], [5.67, 2.659, 27.018], [10.912, 2.706, 25.065], [9.082, 5.303, 21.119], [5.67, 5.099, 27.082], [10.756, 10.291, 20.284], [10.911, 7.957, 25.078], [9.167, 7.914, 27.038], [2.193, 8.988, 22.832], [7.419, 2.703, 25.064], [4.695, 8.794, 21.511], [9.169, 1.293, 25.549], [7.468, 1.063, 22.812], [5.672, 6.542, 25.56], [7.421, 3.952, 26.652], [9.354, 0.177, 18.774], [2.178, 3.938, 22.56], [10.106, 9.224, 21.747], [5.193, 2.868, 17.842], [3.92, 9.208, 26.656], [7.422, 5.428, 25.268], [2.171, 10.356, 27.077], [10.901, 2.449, 22.84], [5.669, 10.355, 27.078], [2.167, 7.914, 27.03], [9.172, 5.101, 27.084], [5.758, 5.156, 20.642], [3.966, 2.51, 22.878], [7.42, 9.208, 26.658], [9.174, 6.954, 23.338], [2.17, 6.543, 25.56], [7.421, 0.175, 25.264], [3.918, 7.953, 25.075], [5.246, 9.658, 19.351], [6.48, 3.059, 16.17], [7.343, 9.707, 22.92], [3.142, 8.598, 16.74], [10.376, 7.223, 18.518], [7.457, 0.72, 16.288], [6.201, 8.55, 15.486], [3.176, 8.462, 18.278], [3.894, 0.401, 19.76], [1.157, 10.453, 14.096], [7.79, 2.283, 16.148], [5.67, 5.047, 13.25], [10.078, 4.002, 19.502], [1.801, 6.541, 14.855], [2.308, 10.376, 19.902], [9.783, 4.016, 22.369], [3.929, 1.372, 18.353], [2.121, 7.29, 11.667], [6.007, 2.448, 12.722], [7.771, 0.361, 14.252], [8.295, 2.147, 14.665], [7.614, 4.146, 20.144], [7.75, 0.592, 12.558], [9.834, 8.11, 17.114], [7.271, 8.588, 16.532], [4.864, 7.37, 12.324], [0.965, 4.304, 18.846], [8.965, 9.859, 14.645], [3.101, 6.827, 14.024], [3.904, 3.582, 16.129], [2.099, 5.396, 21.678], [2.213, 7.164, 16.25], [5.646, 8.479, 20.318], [2.446, 10.196, 16.218], [1.835, 4.979, 15.05], [2.798, 3.491, 14.985], [0.731, 8.367, 19.351], [4.982, 3.952, 21.968], [1.481, 3.305, 17.898], [9.127, 6.717, 19.472], [7.083, 8.542, 20.758], [1.362, 0.533, 15.505], [6.69, 2.001, 18.64]]}, "run_times": ["melt and quench of 2 cells with the learned potential PET-MAD, 64 runs (186 atoms): 2,482 to 6,458 s each on 4 vCPUs (AMD EPYC, Intel Xeon).", "r²SCAN relaxation, 127 runs (186 atoms): 178 to 1,046 s each on 16 vCPUs (AMD EPYC, Intel Xeon).", "HSE06 single point, 4 runs (186 atoms): 775 to 1,343 s each on 16 vCPUs (AMD EPYC, Intel Xeon)."]}